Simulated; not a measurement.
{"formula": "Pa2VO6", "space_group": "Pnnm", "property": "relaxed structure and formation energy", "method": {"name": "r²SCAN", "program": "dft", "known_error": "On compounds of Pa to Cm in our tests, with or without rVV10, it missed over 50 measured formation enthalpies by 0.07 to 0.08 eV per atom and 147 volumes by 2.2% on average. Its competing phases and elements may have used any of our builds. Put on one zero, their energies agreed within 0.13 meV per atom in nine of ten, but about one magnetic run in fifty ended in another state."}, "notes": ["A learned potential took the relaxation's first steps, and DFT finished it. No distortion of lower symmetry was looked for, except any that an order of spins or orbitals brings, so the crystal may be unstable against one.", "The values with spin–orbit coupling rest on a further run, with no atom moved and the spins started along c. All the others leave it out. With Pa to Cm we haven't tested the coupling's effect on the formation energy against measurement, and it can differ much between functionals and between programs.", "The hull is built from a list of measured and predicted phases of these elements, in the same method. Most of those were relaxed by a learned potential and then loosely by DFT, which in a few left the potential's cell as it was.", "In our tests the cohesive energies of 22 transition metals missed by 0.4 eV per atom on average, and a compound carries its elements' errors in proportion.", "In our tests the cohesive energies of Th to Cm missed by up to 1 eV per atom.", "A label such as O1 counts that element's sites, in the structure's order.", "The formation energy is relative to tetragonal Pa, bcc V and O₂ molecules.", "Few compounds of Pa have been made, so a missing competing phase is likelier than usual.", "Protactinium has no stable isotope, so this crystal is radioactive.", "r²SCAN can choose the wrong magnetic order, or give one to a crystal that really has none."], "caution": "Some of these results are doubtful; see the notes after them.", "structure": {"cell": {"a": 5.386, "b": 5.522, "c": 9.074}, "sites": [["Pa", "4e", 0, 0, 0.1943], ["V", "2c", 0, 0.5, 0], ["O", "4g", 0.1773, 0.1664, 0], ["O", "8h", 0.2157, 0.6591, 0.1666]], "relaxed_in": "r²SCAN", "before_relaxation": {"source": "a calculated one from the Alexandria database", "space_group": "Pnnm", "cell": {"a": 5.329, "b": 5.629, "c": 9.279}, "sites": [["Pa", "4e", 0, 0, 0.1908], ["V", "2c", 0, 0.5, 0], ["O", "4g", 0.1783, 0.1609, 0], ["O", "8h", 0.2203, 0.6656, 0.1702]]}}, "values": {"formation_energy_eV_per_atom": -3.463, "energy_above_hull_meV_per_atom": 80, "cohesive_energy_eV_per_atom": 7.29, "band_gap_eV": 0.6, "gap_is_direct": false, "least_direct_gap_eV": 0.61, "density_g_per_cm3": 7.5, "volume_Å3_per_atom": 14.99, "magnetic_order": "ferromagnetic", "kind_of_order_is_decided_in_this_method": true, "net_moment_μB_per_formula_unit": 3.0, "formation_energy_with_spin_orbit_eV_per_atom": -3.485, "band_gap_with_spin_orbit_eV": 0.51, "dimensions_of_bonding": 3, "is_polar": false, "nearest_neighbours_Å": {"V–O": 2.07, "Pa–O": 2.17}, "neighbours": {"Pa": "6 O (2 at 2.17, 2 at 2.21 and 2 at 2.23 Å) [PaO₆ octahedron, angles 74 to 109°]", "V": "6 O (2 at 2.07 and 4 at 2.10 Å) [VO₆ octahedron, angles 83 to 97°]", "O1": "1 V at 2.07 Å and 2 Pa at 2.21 Å", "O2": "1 V at 2.10 Å and 2 Pa at 2.17 and 2.23 Å"}, "shortest_distances_of_other_pairs_Å": {"Pa–V": 3.28, "Pa–Pa": 3.53}, "lowest_mixture_of_other_formulas": [{"formula": "PaVO4", "space_group": "P2/c", "share_of_atoms": 0.667, "formation_energy_eV_per_atom": -3.371, "structure_is_from": "our own calculations"}, {"formula": "PaO2", "space_group": "Fm-3m", "share_of_atoms": 0.333, "formation_energy_eV_per_atom": -3.833, "structure_is_from": "the Materials Project"}], "energy_above_that_mixture_meV_per_atom": 62}, "notes_on_the_results": {"notes": ["Through its 6 O, Pa shares edges with 1 Pa and 2 V, and corners with 4 Pa (Pa–O–Pa 130°) and 2 V. Through its 6 O, V shares edges with 4 Pa, and corners with 4 Pa.", "The crystal lies 80 meV per atom above another structure of this formula, one from our own calculations in space group C2/c. That structure has a formation energy of −3.543 eV per atom and 12.4 Å³ per atom, and is listed with 18 atoms in its primitive cell. On its own mesh of k-points, that structure's gap is 0.1 eV in r²SCAN (a full calculation may find another magnetic order, and a gap that differs by about 1 eV).", "The relaxed crystal is itself among the listed phases, one from Alexandria.", "The band gap is indirect, from Γ to a point near k = (0.29, 0, 0). Both edges of the gap belong to the majority spin. The least direct gap within one spin lies at Γ. Here k is in the reciprocal axes of the conventional cell.", "Spin–orbit coupling changes the gap by at most a third, and on average narrows the direct gaps by under a third of the least one, so the bands are taken not to be inverted by it.", "Without a U, the gap in r²SCAN of a compound with moments on an open d shell can be several times too narrow."]}, "run_times": {"relaxation_and_ground_state": ["The learned potential PET-OMat, first guess at the structure, which DFT may not use (18 atoms): 15 s on 4 vCPUs (Intel Xeon).", "r²SCAN single point, 3 runs (18 atoms): from 13 s (64 k-points, light settings) to 25 s (64 k-points, spin-polarised, light settings) on 4 vCPUs (Intel Xeon), summing to 55 s.", "r²SCAN single point, 9 runs (spin-polarised): from 9 s (18 atoms, 64 k-points, light settings) to 67 s (36 atoms, 72 k-points) on 16 vCPUs, summing to 4.0 min.", "r²SCAN relaxation (18 atoms, 72 k-points, spin-polarised, 7 steps): 40 s on 16 vCPUs (Intel Xeon).", "r²SCAN single point with band energies, 3 runs (18 atoms, spin-polarised): from 14 s (48 k-points, bands at 17 k-points) to 51 s (144 k-points, bands at 108 k-points) on 16 vCPUs (Intel Xeon), summing to 84 s.", "r²SCAN+SOC single point with band energies, 2 runs (18 atoms, 48 k-points): 23 s (bands at 17 k-points) and 32 s (with a search for the band edges over many further k-points) on 16 vCPUs (Intel Xeon).", "Together these used 1.9 vCPU-hours."]}}